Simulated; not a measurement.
{"material": "amorphous SiO₂/largely crystalline HfO₂ with an oxide layer of 75% Ge and 25% In", "family": "dipole layers between amorphous silica and largely crystalline hafnia", "design": {"dopant": "In", "codopant": "Ge", "share": 75}, "added_cations_1e14_per_cm2": {"Ge": 5.44, "In": 1.81}, "method": "Learned potentials made this structure. NEP89 quenched the two films, and PET-MAD relaxed them, and then, with every mass set to 25 u, melted the middle of the stack at 5000 K, held it at 3200 K for 4.5 ps, cooled it to 1400 K in 9 ps and then to 100 K, and relaxed it. r²SCAN at 500 eV (PAW, Γ point, dipole correction) then relaxed it for up to 12 steps, towards 0.12 eV/Å. Atoms tagged 0 stayed where the potentials put them, and those tagged 2 moved as one body. The undoped stacks' and crystalline oxides' values were calculated beforehand in the DFT code, with the same PAW files. A threshold shift is the vacuum step of a blank, which is the same stack with a layer of HfO₂, less this stack's.", "check_against_measurements": "This method missed its check: for six elements, differences between mean shifts were 0.32 V off, where 0.25 was allowed and predicting no change gives 0.44. That supports a large change's direction, and not its size. The other quantities are unchecked. No measured shift was compared for Ge. No measured shift was compared for In.", "limits": "There is no silicon channel, gate metal or fixed charge, and the layer was put at the interface by hand. The potentials have no explicit long-range electrostatics. PET-MAD's energies favour large dipoles more than r²SCAN's do, so it probably exaggerates differences between layers. The slab's free faces can set its gap. The melt's height is fixed by an assumed volume for each oxide, which the added thickness mostly repeats.", "note": "This is one small glass. Its step scatters from glass to glass by 0.6 to 1.2 V, depending on the layer, so only the mean of many is a prediction. A state's shares are as the DFT code divides it among the atoms, and another division would give other shares.", "zero_of_the_shifts": "The blank only adds HfO₂ to HfO₂, which should shift nothing, yet its vacuum step lies 0.26 ± 0.05 V from that of the stack with no layer, for an unknown cause. So the zero of these shifts is unsure by about that much, and those from the blank were mostly more negative than the measured ones. This layer's mean shift is negative from the blank and positive from the stack with no layer, so the calculation doesn't show which way it moves a threshold.", "threshold_shift_of_all_cells_V": {"mean": -0.107, "standard_error": 0.071, "cells": 124, "mean_from_the_stack_with_no_layer": 0.168}, "r2SCAN": {"vacuum_step_hafnia_less_silica_eV": -1.656, "slab_gap_eV": 3.915, "highest_filled_state_shares": {"Si": 0.0, "O": 0.96, "Hf": 0.03, "Ge": 0.01, "In": 0.0}, "lowest_empty_state_shares": {"Si": 0.01, "O": 0.5, "Hf": 0.13, "Ge": 0.05, "In": 0.31}, "threshold_shift_V": 1.035, "largest_force_left_eV_per_angstrom": 0.057, "dopants": {"Ge": {"effective_coordination_number": 4.26, "oxygen_bond_angstrom": 1.779, "share_of_its_oxygens_on_Si": 0.43, "share_of_its_oxygens_on_Hf": 0.43}, "In": {"effective_coordination_number": 5.26, "oxygen_bond_angstrom": 2.169, "share_of_its_oxygens_on_Si": 0.0, "share_of_its_oxygens_on_Hf": 0.91}}, "Si_O_Si_bridges": 42, "oxygens_on_one_Si": 12, "O_O_bonds": 0}, "structure_from_the_learned_potentials": {"cell_angstrom": [10.5, 10.5, 30.0], "elements": "Si O O Si Si O O O O Si O O O Si O Si O Si O O O O Si O Si Si Si Si O O Si O O O Si Si Si Si O O O O Si O O O Si O O O O O O O O Si O O O O O O O O O Si O Si O Si O Si O O O Hf O O Hf O Hf Hf Hf O O Hf Hf O Hf O O O Hf O Hf O O O O O Hf Hf O O Hf O Hf O O O O O O Hf Hf O O Hf O O O O O Hf O Hf O O O Hf O Hf O O O Hf Hf O O Hf O O O O O Ge Ge O O O O O O O O O In Ge Ge O O O O Ge Ge O In", "tags": "01111010111010101101110001110011001101001000010100111111110111100010000121221121212121122221121111212221221111211112212212112222221221121211212111111111111111111111111", "positions_angstrom": [[6.169, 8.598, 8.865], [0.536, 0.056, 12.186], [9.789, 3.166, 10.077], [9.806, 9.963, 11.288], [8.362, 2.544, 13.409], [3.147, 6.063, 7.106], [0.19, 5.397, 11.065], [7.966, 6.501, 6.362], [2.813, 5.086, 10.923], [2.823, 8.43, 15.704], [7.778, 2.933, 14.871], [3.481, 0.656, 8.525], [5.514, 4.333, 14.325], [1.668, 5.991, 7.796], [5.441, 7.948, 10.174], [1.436, 3.488, 6.497], [5.518, 5.11, 16.947], [0.291, 0.521, 13.731], [7.749, 8.847, 9.056], [2.237, 8.038, 14.255], [5.094, 1.386, 10.486], [1.823, 7.283, 11.862], [9.06, 3.06, 6.842], [9.16, 4.525, 7.487], [2.323, 1.757, 8.713], [10.335, 3.853, 11.435], [8.148, 7.759, 12.537], [1.609, 6.131, 10.768], [2.502, 4.258, 5.484], [5.231, 5.897, 5.706], [8.872, 7.879, 9.745], [9.437, 1.391, 13.778], [0.892, 1.212, 9.235], [1.892, 6.64, 9.276], [5.555, 8.448, 11.712], [2.562, 2.299, 15.187], [6.396, 6.218, 6.85], [2.98, 7.375, 12.983], [6.425, 4.864, 7.787], [9.197, 1.808, 7.876], [6.535, 7.64, 12.714], [5.918, 7.503, 7.705], [6.14, 3.351, 7.21], [2.119, 2.193, 7.161], [5.834, 2.175, 8.279], [2.904, 2.787, 9.819], [3.899, 4.96, 6.133], [4.112, 8.39, 12.423], [10.445, 3.09, 5.902], [4.702, 3.563, 6.461], [3.649, 5.946, 13.37], [1.276, 3.169, 11.863], [8.734, 6.988, 13.826], [0.028, 9.693, 14.596], [9.226, 3.697, 12.614], [2.759, 3.521, 11.242], [3.969, 3.416, 12.335], [9.152, 0.675, 10.401], [7.493, 2.953, 6.327], [2.843, 3.77, 14.585], [8.394, 7.088, 11.081], [10.146, 8.802, 10.189], [1.539, 1.385, 14.346], [9.209, 6.753, 8.693], [0.376, 6.528, 6.875], [5.028, 0.92, 8.944], [8.056, 5.2, 16.024], [9.854, 1.72, 9.358], [5.696, 10.062, 8.444], [9.309, 6.097, 7.245], [1.32, 4.409, 7.856], [4.045, 4.401, 13.667], [7.393, 10.165, 22.699], [5.567, 8.842, 20.851], [2.139, 2.429, 24.464], [5.643, 3.801, 22.989], [9.225, 10.181, 17.007], [9.101, 8.77, 20.835], [3.895, 6.384, 24.092], [2.241, 8.812, 20.719], [2.143, 3.799, 22.991], [3.835, 2.072, 20.469], [9.142, 9.051, 22.992], [0.425, 0.795, 18.882], [5.646, 5.239, 24.515], [7.464, 2.252, 20.293], [0.344, 7.366, 20.328], [7.392, 7.639, 22.507], [0.395, 6.386, 24.092], [0.39, 7.638, 22.507], [9.143, 7.68, 24.465], [4.102, 9.415, 15.479], [9.159, 10.174, 19.193], [5.645, 10.489, 24.514], [4.348, 1.94, 17.351], [5.717, 0.958, 20.183], [9.665, 7.508, 16.335], [8.986, 6.287, 20.373], [2.14, 7.679, 24.467], [9.134, 1.032, 20.737], [2.142, 9.05, 22.993], [7.395, 6.386, 24.091], [3.888, 7.638, 22.508], [8.009, 1.322, 18.56], [0.393, 1.136, 24.089], [0.393, 10.164, 22.701], [0.422, 2.157, 20.413], [5.617, 6.205, 20.804], [4.444, 8.602, 18.673], [9.207, 3.571, 20.816], [0.389, 2.387, 22.505], [3.933, 6.0, 18.824], [2.228, 3.461, 20.811], [9.329, 4.745, 19.134], [7.294, 7.552, 20.382], [9.143, 10.489, 24.515], [3.886, 2.387, 22.506], [5.645, 4.85, 19.232], [0.395, 4.915, 22.702], [2.144, 10.488, 24.516], [2.128, 6.34, 20.655], [5.64, 2.431, 24.46], [0.398, 6.031, 18.742], [3.911, 7.36, 20.421], [2.146, 5.238, 24.517], [3.893, 1.137, 24.09], [9.14, 2.431, 24.461], [3.893, 4.914, 22.702], [5.641, 7.68, 24.463], [9.143, 3.801, 22.989], [3.564, 0.745, 18.79], [7.394, 1.137, 24.088], [3.892, 10.163, 22.702], [5.645, 3.434, 20.836], [6.683, 0.16, 14.839], [5.642, 9.051, 22.991], [1.955, 10.08, 19.177], [7.388, 2.39, 22.505], [6.724, 6.603, 18.649], [5.281, 7.096, 17.166], [9.144, 5.239, 24.515], [0.291, 8.8, 18.915], [7.394, 4.916, 22.699], [3.44, 7.142, 16.4], [7.181, 2.041, 12.397], [10.366, 9.11, 16.217], [8.228, 6.877, 15.508], [5.645, 0.275, 17.522], [1.649, 9.152, 16.659], [0.405, 3.505, 18.878], [4.078, 3.348, 18.824], [2.1, 0.937, 20.751], [4.577, 0.614, 13.025], [8.797, 9.258, 12.369], [2.4, 2.409, 16.779], [7.461, 3.908, 18.967], [7.494, 0.992, 16.543], [6.595, 4.142, 15.741], [5.902, 0.967, 11.938], [6.701, 7.64, 15.895], [6.358, 9.844, 11.542], [6.161, 2.709, 16.745], [7.28, 9.2, 19.044], [5.631, 9.941, 19.148], [4.985, 0.155, 14.647], [4.087, 1.575, 15.305], [2.138, 4.831, 19.124]]}, "structure_after_r2SCAN": {"cell_angstrom": [10.5, 10.5, 30.0], "elements": "Si O O Si Si O O O O Si O O O Si O Si O Si O O O O Si O Si Si Si Si O O Si O O O Si Si Si Si O O O O Si O O O Si O O O O O O O O Si O O O O O O O O O Si O Si O Si O Si O O O Hf O O Hf O Hf Hf Hf O O Hf Hf O Hf O O O Hf O Hf O O O O O Hf Hf O O Hf O Hf O O O O O O Hf Hf O O Hf O O O O O Hf O Hf O O O Hf O Hf O O O Hf Hf O O Hf O O O O O Ge Ge O O O O O O O O O In Ge Ge O O O O Ge Ge O In", "tags": "01111010111010101101110001110011001101001000010100111111110111100010000121221121212121122221121111212221221111211112212212112222221221121211212111111111111111111111111", "positions_angstrom": [[6.169, 8.598, 8.865], [0.507, 0.098, 12.22], [9.78, 3.173, 10.061], [9.8, 9.981, 11.3], [8.335, 2.618, 13.411], [3.147, 6.063, 7.106], [0.175, 5.419, 11.048], [7.966, 6.501, 6.362], [2.786, 5.09, 10.945], [2.813, 8.526, 15.726], [7.73, 3.052, 14.846], [3.481, 0.656, 8.525], [5.426, 4.401, 14.407], [1.668, 5.991, 7.796], [5.441, 7.97, 10.183], [1.436, 3.488, 6.497], [5.554, 5.244, 17.026], [0.264, 0.584, 13.762], [7.749, 8.847, 9.056], [2.241, 8.099, 14.279], [5.092, 1.381, 10.49], [1.803, 7.306, 11.869], [9.06, 3.06, 6.842], [9.16, 4.525, 7.487], [2.323, 1.757, 8.713], [10.307, 3.879, 11.419], [8.147, 7.78, 12.54], [1.598, 6.148, 10.773], [2.502, 4.258, 5.484], [5.231, 5.897, 5.706], [8.88, 7.887, 9.746], [9.441, 1.499, 13.81], [0.892, 1.212, 9.235], [1.892, 6.64, 9.276], [5.548, 8.452, 11.729], [2.539, 2.338, 15.256], [6.396, 6.218, 6.85], [2.952, 7.408, 13.0], [6.425, 4.864, 7.787], [9.197, 1.808, 7.876], [6.535, 7.631, 12.711], [5.918, 7.503, 7.705], [6.14, 3.351, 7.21], [2.119, 2.193, 7.161], [5.834, 2.175, 8.279], [2.886, 2.787, 9.84], [3.899, 4.96, 6.133], [4.105, 8.393, 12.434], [10.445, 3.09, 5.902], [4.702, 3.563, 6.461], [3.579, 5.972, 13.407], [1.233, 3.185, 11.872], [8.738, 7.057, 13.855], [-0.06, 9.762, 14.62], [9.178, 3.755, 12.578], [2.725, 3.525, 11.266], [3.903, 3.43, 12.4], [9.147, 0.684, 10.404], [7.493, 2.953, 6.327], [2.762, 3.819, 14.651], [8.409, 7.1, 11.089], [10.148, 8.818, 10.201], [1.538, 1.39, 14.416], [9.209, 6.753, 8.693], [0.376, 6.528, 6.875], [5.028, 0.92, 8.944], [8.035, 5.297, 16.021], [9.854, 1.72, 9.358], [5.696, 10.062, 8.444], [9.309, 6.097, 7.245], [1.32, 4.409, 7.856], [3.966, 4.432, 13.722], [7.464, 10.342, 22.806], [5.631, 9.016, 20.961], [2.211, 2.607, 24.572], [5.715, 3.978, 23.096], [9.279, 10.304, 17.108], [9.172, 8.946, 20.935], [3.966, 6.562, 24.199], [2.323, 8.993, 20.853], [2.214, 3.977, 23.099], [3.91, 2.25, 20.57], [9.214, 9.228, 23.099], [0.485, 0.981, 19.004], [5.717, 5.416, 24.623], [7.525, 2.409, 20.388], [0.402, 7.548, 20.442], [7.463, 7.816, 22.615], [0.466, 6.563, 24.199], [0.462, 7.815, 22.615], [9.214, 7.858, 24.572], [4.048, 9.569, 15.525], [9.232, 10.346, 19.29], [5.716, 10.667, 24.622], [4.369, 2.066, 17.419], [5.783, 1.124, 20.289], [9.619, 7.616, 16.393], [9.039, 6.463, 20.499], [2.212, 7.857, 24.574], [9.187, 1.206, 20.842], [2.214, 9.227, 23.1], [7.466, 6.563, 24.198], [3.959, 7.815, 22.616], [8.069, 1.481, 18.649], [0.465, 1.314, 24.197], [0.464, 10.341, 22.809], [0.469, 2.343, 20.52], [5.684, 6.377, 20.895], [4.503, 8.745, 18.787], [9.267, 3.75, 20.922], [0.461, 2.565, 22.613], [3.994, 6.158, 18.93], [2.31, 3.652, 20.905], [9.367, 4.934, 19.252], [7.351, 7.718, 20.477], [9.214, 10.666, 24.622], [3.958, 2.565, 22.613], [5.707, 5.004, 19.322], [0.466, 5.092, 22.81], [2.215, 10.666, 24.623], [2.189, 6.52, 20.757], [5.712, 2.608, 24.568], [0.439, 6.218, 18.867], [3.976, 7.529, 20.53], [2.217, 5.415, 24.624], [3.965, 1.314, 24.197], [9.212, 2.608, 24.568], [3.965, 5.091, 22.809], [5.712, 7.858, 24.571], [9.215, 3.979, 23.097], [3.633, 0.896, 18.913], [7.465, 1.314, 24.195], [3.964, 10.341, 22.809], [5.699, 3.609, 20.936], [6.672, 0.268, 14.942], [5.714, 9.229, 23.098], [2.017, 10.275, 19.333], [7.46, 2.567, 22.612], [6.786, 6.764, 18.738], [5.303, 7.224, 17.245], [9.216, 5.417, 24.622], [0.382, 8.981, 19.036], [7.466, 5.094, 22.807], [3.472, 7.279, 16.465], [7.172, 2.057, 12.405], [10.352, 9.203, 16.254], [8.211, 6.974, 15.529], [5.682, 0.416, 17.63], [1.616, 9.215, 16.658], [0.449, 3.697, 18.998], [4.158, 3.483, 18.891], [2.159, 1.128, 20.877], [4.582, 0.668, 13.061], [8.779, 9.283, 12.368], [2.4, 2.42, 16.856], [7.518, 4.064, 19.072], [7.51, 1.092, 16.639], [6.573, 4.241, 15.768], [5.895, 0.984, 11.949], [6.696, 7.751, 15.94], [6.342, 9.854, 11.598], [6.187, 2.827, 16.814], [7.345, 9.374, 19.158], [5.688, 10.098, 19.255], [4.984, 0.276, 14.697], [4.114, 1.712, 15.347], [2.186, 5.02, 19.219]]}, "run_times": ["melt and quench of 2 cells with the learned potential PET-MAD, 64 runs (167 atoms): 2,345 to 8,513 s each on 4 vCPUs (AMD EPYC, Intel Xeon).", "r²SCAN relaxation, 126 runs (167 atoms): 116 to 744 s each on 16 vCPUs (AMD EPYC, Intel Xeon).", "HSE06 single point, 4 runs (167 atoms): 436 to 985 s each on 16 vCPUs (AMD EPYC, Intel Xeon).", "r²SCAN relaxation (167 atoms): 988 s on 16 vCPUs (Intel Xeon)."]}